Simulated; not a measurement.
{"material": "amorphous Sc₀.₈Ta₀.₂O₁.₇ on InSb", "family": "amorphous insulators on silicon, germanium and other cubic channels", "design": {"channel": "InSb", "host": "Sc", "guest": "Ta", "share": 0.2, "nitrogen": 0}, "what": "one cell of amorphous Sc₀.₈Ta₀.₂O₁.₇", "formula": "Sc32Ta8O68", "method": "Quenched from the melt with the learned potential PET-MAD, which also gave the vibrations, and relaxed with its cell in r²SCAN (our DFT code). The gap with vibrations is from one snapshot, so its difference from the gap at rest is noisy. A gap is at Γ. It passes over one filled level for every 20 anions, and up to as many empty ones that are spread over fewer than ten atoms. The number of empty levels that are passed over is 0 in r²SCAN, 1 in HSE06, and in dielectric-dependent PBE0 1 at rest and 3 in the snapshot. So those four gaps may not all end on the same level. With no empty level passed over in each, and the same filled ones, the gaps would be 4.25, 5.36, 6.02 and 5.57 eV. Our DFT code is version 0.2.0, and VASP is version 6.6.1, in our patched build r10. PET-MAD gives forces in two ways, as the gradient of its energy and by a quicker direct prediction, which needn't agree with it. This cell was quenched with the gradient, and the glasses in the method's own check against measurements with the direct forces. The optical permittivity is from r²SCAN in VASP.", "check_against_measurements": {"summary": "This method failed its check, against internal photoemission from one group on 12 channels and photoemission from seven groups on silicon. Between channels, a change in the insulator's conduction edge over the channel's valence edge was 0.68 eV off (root mean square), where 0.5 was allowed and predicting no change gives 0.70. A change of insulator was 0.69 eV off for electrons, against 0.64, and 0.87 for holes, against 0.92. Without silica, both were about twice as far off as predicting no change. Against internal photoemission, the conduction edges of insulators other than silica lay 0.5 eV too low on silicon, on average, and 0.5 eV too high on germanium. Barriers for holes were 0.7 eV too high on average, and Al₂O₃'s and HfO₂'s on silicon 0.9 to 2.3 eV too high. Nine of the alloy channels weren't compared, SiGe among them. The channel's gap, which the barrier for electrons subtracts, is unchecked, as are the density, the permittivity and the bonds.", "properties": {}}, "caveats": ["By our own rule, a cell is partly crystallised if its cations' strongest Bragg peak is over half a perfect crystal's. Glassy ones have 0.15 to 0.4 of it, and some lie between.", "The hybrid's gaps of these glasses can miss those of real films by about 2 eV either way. Silica's is 9.9 eV against a measured 8.9 (Afanas'ev and Stesmans, 2000)."], "quench_ps": 14.4, "partly_crystallised": false, "density_g_cm3": 4.8, "optical_permittivity_zz": 4.206, "gap_ev": {"r2scan": 4.248, "hse06": 5.441, "dielectric_dependent_pbe0": 6.094, "dielectric_dependent_pbe0_with_vibrations": 6.024}, "cations": {"Sc": {"anions_around": 5.969, "median_bond_angstrom": 2.114}, "Ta": {"anions_around": 5.875, "median_bond_angstrom": 1.99}}, "largest_force_left_ev_angstrom": 0.039, "structure_from_learned_potential": {"lattice_angstrom": [[11.106, 0.0, 0.0], [0.0, 11.106, 0.0], [0.0, 0.0, 11.106]], "sites_fractional": [["O", 0.8892, 0.5187, 0.587], ["O", 0.8489, 0.2511, 0.138], ["Sc", 0.7619, 0.6276, 0.6668], ["O", 0.6126, 0.3862, 0.8856], ["O", 0.1865, 0.3702, 0.4265], ["O", 0.2519, 0.6367, 0.2684], ["O", 0.2563, 0.9628, 0.1349], ["O", 0.4293, 0.782, 0.8645], ["O", 0.5097, 0.2142, 0.0481], ["Sc", 0.6703, 0.2795, 0.7542], ["O", 0.5373, 0.299, 0.3959], ["Sc", 0.8685, 0.3268, 0.5784], ["O", 0.637, 0.7099, 0.778], ["Ta", 0.6566, 0.5775, 0.132], ["O", 0.8533, 0.2849, 0.757], ["Ta", 0.8873, 0.0093, 0.5662], ["O", 0.5037, 0.925, 0.0389], ["Ta", 0.9947, 0.1664, 0.1106], ["Sc", 0.3004, 0.4686, 0.5552], ["O", 0.2025, 0.0716, 0.4768], ["O", 0.8415, 0.831, 0.2708], ["O", 0.7934, 0.4687, 0.0487], ["Ta", 0.3478, 0.5601, 0.1294], ["Sc", 0.0809, 0.6178, 0.1893], ["Sc", 0.2955, 0.7217, 0.7479], ["Sc", 0.5328, 0.5343, 0.8185], ["O", 0.7116, 0.1616, 0.9117], ["O", 0.9574, 0.1609, 0.5434], ["Ta", 0.8014, 0.7171, 0.3847], ["O", 0.0911, 0.8005, 0.2005], ["Sc", 0.6326, 0.8946, 0.5537], ["Sc", 0.4886, 0.2608, 0.231], ["Ta", 0.2677, 0.8207, 0.2261], ["Sc", 0.1607, 0.9732, 0.7084], ["Sc", 0.0262, 0.4803, 0.4374], ["O", 0.3555, 0.5417, 0.7306], ["O", 0.3998, 0.5217, 0.9713], ["O", 0.1843, 0.8662, 0.8525], ["O", 0.9747, 0.6565, 0.3892], ["Sc", 0.1497, 0.228, 0.5434], ["O", 0.2141, 0.8626, 0.3885], ["O", 0.1875, 0.5274, 0.0654], ["Sc", 0.6009, 0.4346, 0.4972], ["Sc", 0.0228, 0.2599, 0.8056], ["O", 0.586, 0.0898, 0.2616], ["O", 0.4422, 0.5275, 0.4763], ["O", 0.1567, 0.1594, 0.7278], ["Sc", 0.833, 0.02, 0.8497], ["Sc", 0.9314, 0.5257, 0.9548], ["O", 0.6417, 0.8117, 0.3713], ["Sc", 0.6229, 0.1438, 0.4371], ["O", 0.028, 0.4523, 0.2452], ["O", 0.0135, 0.7398, 0.6657], ["Sc", 0.5503, 0.0771, 0.9293], ["O", 0.3286, 0.7412, 0.0799], ["O", 0.1402, 0.2548, 0.0732], ["O", 0.6687, 0.7719, 0.0999], ["O", 0.5078, 0.6121, 0.2122], ["Sc", 0.0964, 0.01, 0.3419], ["Sc", 0.0143, 0.7726, 0.8422], ["O", 0.9687, 0.1405, 0.9402], ["O", 0.7917, 0.7771, 0.5503], ["O", 0.5154, 0.1767, 0.767], ["O", 0.1551, 0.6316, 0.8236], ["O", 0.0549, 0.4244, 0.8657], ["O", 0.3228, 0.2919, 0.6176], ["Sc", 0.8491, 0.4078, 0.2349], ["Sc", 0.3239, 0.8978, 0.9741], ["O", 0.9867, 0.0078, 0.1616], ["O", 0.3521, 0.0723, 0.9115], ["O", 0.1521, 0.5799, 0.5486], ["O", 0.3583, 0.4089, 0.2032], ["O", 0.9763, 0.9816, 0.7232], ["Sc", 0.2395, 0.4787, 0.8894], ["O", 0.474, 0.7941, 0.5503], ["Sc", 0.5795, 0.9136, 0.2216], ["Sc", 0.3531, 0.938, 0.5098], ["O", 0.6369, 0.4808, 0.6743], ["Sc", 0.1946, 0.3126, 0.252], ["O", 0.9964, 0.9177, 0.4688], ["Sc", 0.9294, 0.8397, 0.1157], ["O", 0.0535, 0.3651, 0.6279], ["O", 0.8882, 0.6151, 0.8116], ["O", 0.3373, 0.0274, 0.678], ["O", 0.2341, 0.8287, 0.615], ["Sc", 0.3155, 0.1966, 0.0368], ["O", 0.9041, 0.8807, 0.9401], ["O", 0.7874, 0.5947, 0.2441], ["Sc", 0.0323, 0.5474, 0.6982], ["O", 0.064, 0.184, 0.2832], ["O", 0.6102, 0.6097, 0.9704], ["O", 0.7584, 0.0185, 0.4541], ["O", 0.2975, 0.3, 0.8764], ["Ta", 0.5928, 0.7905, 0.9331], ["O", 0.7522, 0.9979, 0.6793], ["O", 0.8702, 0.3765, 0.4033], ["Sc", 0.0953, 0.7568, 0.5086], ["O", 0.9786, 0.6704, 0.0438], ["O", 0.6284, 0.4054, 0.1787], ["Sc", 0.5044, 0.6894, 0.4072], ["O", 0.3234, 0.1892, 0.2191], ["O", 0.6929, 0.2721, 0.5679], ["O", 0.6722, 0.5969, 0.4479], ["Ta", 0.3459, 0.1844, 0.7488], ["O", 0.4274, 0.842, 0.2989], ["O", 0.5157, 0.0251, 0.5083], ["Sc", 0.6825, 0.3051, 0.0259], ["O", 0.6683, 0.9311, 0.8834]]}, "structure_after_r2scan": {"lattice_angstrom": [[11.092, 0.105, -0.374], [0.105, 10.981, 0.101], [-0.374, 0.101, 11.302]], "sites_fractional": [["O", 0.8953, 0.5182, 0.5885], ["O", 0.847, 0.2597, 0.1333], ["Sc", 0.7686, 0.6298, 0.6513], ["O", 0.6231, 0.389, 0.8737], ["O", 0.1809, 0.3672, 0.4309], ["O", 0.2525, 0.6579, 0.2775], ["O", 0.2575, 0.9775, 0.1067], ["O", 0.4342, 0.7809, 0.8542], ["O", 0.5169, 0.2138, 0.0485], ["Sc", 0.6728, 0.2705, 0.7543], ["O", 0.5554, 0.3136, 0.3825], ["Sc", 0.8704, 0.3171, 0.5842], ["O", 0.6547, 0.703, 0.7834], ["Ta", 0.6538, 0.5824, 0.1201], ["O", 0.8609, 0.238, 0.7511], ["Ta", 0.8841, 0.0004, 0.568], ["O", 0.5193, 0.9113, 0.0433], ["Ta", 0.989, 0.1675, 0.114], ["Sc", 0.3133, 0.4677, 0.5554], ["O", 0.1941, 0.0668, 0.4934], ["O", 0.8392, 0.8346, 0.2669], ["O", 0.7825, 0.482, 0.0467], ["Ta", 0.3487, 0.564, 0.1509], ["Sc", 0.0736, 0.6212, 0.2046], ["Sc", 0.2897, 0.706, 0.7464], ["Sc", 0.5478, 0.5408, 0.7982], ["O", 0.7153, 0.1632, 0.9164], ["O", 0.9577, 0.1501, 0.5358], ["Ta", 0.8026, 0.7231, 0.3797], ["O", 0.0848, 0.8092, 0.1806], ["Sc", 0.6351, 0.9004, 0.5439], ["Sc", 0.4909, 0.2776, 0.2209], ["Ta", 0.2537, 0.8367, 0.2133], ["Sc", 0.1626, 0.9636, 0.6771], ["Sc", 0.0222, 0.4766, 0.4462], ["O", 0.3846, 0.552, 0.7097], ["O", 0.3764, 0.4901, 0.0089], ["O", 0.1929, 0.8579, 0.8348], ["O", 0.9791, 0.659, 0.3894], ["Sc", 0.1506, 0.2308, 0.5514], ["O", 0.2032, 0.8822, 0.3705], ["O", 0.1774, 0.5107, 0.1068], ["Sc", 0.6112, 0.4417, 0.4936], ["Sc", 0.0349, 0.2485, 0.8149], ["O", 0.5767, 0.1013, 0.2651], ["O", 0.4503, 0.5308, 0.4731], ["O", 0.154, 0.1427, 0.7246], ["Sc", 0.8319, 0.0321, 0.8438], ["Sc", 0.9115, 0.5394, 0.9479], ["O", 0.6406, 0.8164, 0.3609], ["Sc", 0.622, 0.1529, 0.4373], ["O", 0.0158, 0.4553, 0.2605], ["O", 0.0521, 0.7368, 0.6645], ["Sc", 0.5533, 0.0776, 0.9365], ["O", 0.3155, 0.7417, 0.0813], ["O", 0.1326, 0.262, 0.0749], ["O", 0.7159, 0.7489, 0.0619], ["O", 0.5142, 0.6267, 0.2107], ["Sc", 0.0753, 0.0187, 0.3583], ["Sc", 0.0135, 0.7968, 0.8247], ["O", 0.9768, 0.1334, 0.9466], ["O", 0.8045, 0.79, 0.5454], ["O", 0.5115, 0.1827, 0.7761], ["O", 0.177, 0.5972, 0.8334], ["O", 0.0269, 0.4218, 0.8755], ["O", 0.3173, 0.2923, 0.6313], ["Sc", 0.8406, 0.4091, 0.2423], ["Sc", 0.3323, 0.8848, 0.9614], ["O", 0.9641, 0.0112, 0.1698], ["O", 0.3633, 0.0626, 0.9105], ["O", 0.1574, 0.5689, 0.5551], ["O", 0.3619, 0.4274, 0.2506], ["O", 0.978, 0.9648, 0.7254], ["Sc", 0.2103, 0.4488, 0.9398], ["O", 0.4877, 0.7994, 0.5391], ["Sc", 0.5612, 0.9309, 0.2287], ["Sc", 0.3559, 0.9417, 0.5028], ["O", 0.6563, 0.4834, 0.6701], ["Sc", 0.1931, 0.332, 0.2481], ["O", 0.0047, 0.9113, 0.4876], ["Sc", 0.9097, 0.8363, 0.1045], ["O", 0.051, 0.3555, 0.6409], ["O", 0.9019, 0.6368, 0.7987], ["O", 0.3416, 0.0235, 0.6774], ["O", 0.2549, 0.8199, 0.5986], ["Sc", 0.2918, 0.1623, 0.0466], ["O", 0.906, 0.8866, 0.934], ["O", 0.7758, 0.5942, 0.2563], ["Sc", 0.0429, 0.5444, 0.7074], ["O", 0.0731, 0.1864, 0.277], ["O", 0.5664, 0.6098, 0.9718], ["O", 0.7566, 0.0206, 0.4488], ["O", 0.262, 0.2775, 0.8828], ["Ta", 0.6037, 0.789, 0.92], ["O", 0.7507, 0.9984, 0.6734], ["O", 0.8632, 0.3713, 0.4103], ["Sc", 0.1104, 0.7488, 0.5025], ["O", 0.967, 0.6612, 0.0579], ["O", 0.6273, 0.4092, 0.1697], ["Sc", 0.504, 0.6935, 0.4014], ["O", 0.3251, 0.2066, 0.2105], ["O", 0.6908, 0.2717, 0.5725], ["O", 0.6791, 0.6097, 0.4607], ["Ta", 0.3403, 0.173, 0.7593], ["O", 0.4146, 0.8596, 0.2989], ["O", 0.5133, 0.0344, 0.5021], ["Sc", 0.6774, 0.3075, 0.0237], ["O", 0.6646, 0.9381, 0.8739]]}, "run_times": ["r²SCAN and HSE06 on the channel's crystal in our DFT code (8 atoms): 59 s on 16 vCPUs (AMD EPYC).", "melt and quench of the insulator on the channel with PET-MAD, 10 runs (278 atoms): 1,258 to 1,585 s each on 16 vCPUs (AMD EPYC).", "r²SCAN relaxation of the stack in our DFT code, 10 runs (278 atoms): 503 to 849 s each on 16 vCPUs (AMD EPYC, Intel Xeon).", "melt, quench and vibrations of the glass with PET-MAD, on its energy's gradient, 6 runs (108 atoms): 2,922 to 3,204 s each on 4 vCPUs (Intel Xeon).", "r²SCAN relaxation of the glass in our DFT code, 6 runs (108 atoms): 87 to 781 s each on 16 vCPUs (AMD EPYC, Intel Xeon).", "levels of the glass in our DFT code, once with HSE06 and twice with dielectric-dependent PBE0, 6 runs (108 atoms): 212 to 793 s each on 16 vCPUs (AMD EPYC, Intel Xeon)."]}